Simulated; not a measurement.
{"step": "Ru(acac)2(CO)2* + O* → Ru(CH3C(O)CHC(CH2)O)(acac)(CO)2* + OH*", "abbreviations": {"acac": "acetylacetonate, C5H7O2"}, "face": "Ru(10-11)", "about": "Part of a network of reactions for the thermal atomic layer deposition of Ru on itself. The slab was cut from the crystal at rev-vdW-DF2's lattice (a = 2.711, c = 4.276 Å), and is 6.5 Å thick, with its lowest 50% of atoms held. In rev-vdW-DF2 its surface energy is 10% above that of the lowest face that was tried, (0001). In rev-vdW-DF2's tests of this slab with Cl, CO and an adatom, a finer k-mesh than the energies' moved an energy of adsorption by up to 0.02 eV (1.0%), a wider cell (where the site was the same) by 0.008 eV (0.4%), and more held layers by 0.09 eV (4.8%), where the percentages are of those energies' mean size.", "method": "Plane-wave PAW DFT in our DFT code. rev-vdW-DF2 made the structures and vibrations, from starts that learned potentials proposed, and r²SCAN+rVV10, optB88-vdW and RPBE are single points on those structures. optB88-vdW is close kin to rev-vdW-DF2, so their agreement shows little, and RPBE has no dispersion, so it binds large fragments too weakly. A star marks what is adsorbed. Each fragment is alone in its cell on a clean face, where a film that grows is crowded and rough. Energies are electronic, with no zero-point energy unless they say so. The slab is Ru96, with its lowest 48 atoms held, in a cell of 1.59 nm² by 27.5 Å, with a dipole correction. Its k-mesh is 2×2 shifted for structures and 2×2 shifted for energies, which are extrapolated from a Gaussian smearing of 0.2 eV. Each energy had a search for lower electronic states. rev-vdW-DF2's also tested for a magnet, and the other methods have spin only where it found one. Wavenumbers are with the slab held still, so by the reduced mass the stretch of a bond to one of its atoms is too low, by up to about half where that atom is much the lighter. Reactants and products are each at their lowest found, and apart, from runs that aren't among those timed here. For a metal complex that any cycle doses, a whole silane, H2, O2, O3 and N2O, that is only among the forms in which it lands from the gas. Atoms count as bonded within 1.22 times the sum of their covalent radii plus 0.1 Å, and hollows of different stacking aren't told apart.", "search": "The learned potential PET-MAD began 18 scans and 40 guesses with the bonds half made, and refined the lowest, which it also tried at 24 other places. Another learned potential climbed from 32 copies of the lowest tops. A second search began from a low pose of Ru(acac)2(CO)2* that DFT had relaxed. DFT tried 6 of the lowest paths, and a lower one may exist. Moves between sites and conformers are taken to be faster than the step. One calculator jumped between all these structures, which is the likely cause of any warning on its trajectory's energy.", "known_errors": ["Against 15 barriers of small molecules on Ru, Rh, Ir and NiAl, derived from measurements (three are those of functionals that match molecular beams, one of them RPBE), the mean absolute error was 0.41 eV (46% of the mean size) in rev-vdW-DF2, 0.50 (55%) in r²SCAN+rVV10, 0.35 (39%) in optB88-vdW and 0.16 (18%) in RPBE. On average rev-vdW-DF2 put the 7 from the gas 0.56 eV (77%) too low, the 5 splittings on the surface 0.29 eV (31%) too low and the 3 recombinations 0.28 eV (22%) too high. In rev-vdW-DF2, 29 differences between them of over 0.2 eV (0.87 on average) were 58% off, and 86% had the right sign. So rev-vdW-DF2 missed our pass mark (0.2 eV and 25%, with differences under 50% off and 85% right in sign). RPBE met it. Trends between faces are barely tested. No measured case had a halogen, a precursor or a large ligand, or was on Mo or a silicide.", "In all 26 whole reactions that were checked against tabulated enthalpies (of metal halides, carbonyls and RuO₄), all four methods put the way from the gaseous precursor to the film too far uphill, by a mean 1.6 to 1.9 eV a molecule (47% to 57% of the mean size). Their spread doesn't show this error, and how it's shared among the steps is unknown.", "A random 162 steps were searched again on PET-MAD alone, about three times as hard and from another seed. In rev-vdW-DF2 its top was over 0.1 eV lower (about 14% of a typical barrier) in 24, and that much higher in 11. Only 10 of the lower ones were converged saddles that lead to the products, and those were at most 0.5 eV lower.", "As a test of the program alone, VASP made r²SCAN+rVV10 single points on the same structures for 1099 steps of smaller fragments without spin. Its barriers differed from our DFT code's by a mean 0.004 eV (0.6% of their mean size), and by at most 0.03."], "outcome": "The top is a saddle that was converged on DFT's forces, with a negative curvature along its mode. DFT relaxations from its two sides gave the structures before and after it. Those could stop at 0.05 eV/Å, so either may be a shelf and no true minimum.", "top_above_the_reactants_eV": {"rev-vdW-DF2": 1.19, "r²SCAN+rVV10": 1.34, "optB88-vdW": 1.12, "RPBE": 1.16, "range": "0.22 eV, 18% of their mean size (0.22 eV without RPBE)"}, "reaction_energy_eV": {"rev-vdW-DF2": -0.29, "r²SCAN+rVV10": -0.32, "optB88-vdW": -0.33, "RPBE": -0.82, "range": "0.53 eV, 120% of their mean size (0.04 eV without RPBE)", "signs": "agree"}, "rates": {"about": "By transition-state theory, at kT/h over the highest in free energy of the top and the two sides, with no tunnelling, diffusion or count of equivalent paths. Where two fragments meet, a constant is per site, and is to be multiplied by both coverages. The adsorbate's atoms vibrate harmonically on a rigid slab, with imaginary modes and those under 50 cm⁻¹ raised to that, which understates the entropy of what is loosely bound.", "°C": [200, 300, 400], "forward": {"rev-vdW-DF2_zero_point_change_to_the_top_eV": -0.1, "rev-vdW-DF2_prefactor_over_the_top_at_300_°C_per_s": "5.1e+12", "log10_rate_constant_per_s": {"rev-vdW-DF2": [0.9, 3.0, 4.5], "r²SCAN+rVV10": [-0.6, 1.8, 3.4], "optB88-vdW": [1.7, 3.7, 5.1], "RPBE": [1.3, 3.3, 4.8], "range": [2.3, 1.9, 1.7], "range_without_RPBE": [2.3, 1.9, 1.7]}}, "backward": {"rev-vdW-DF2_zero_point_change_to_the_top_eV": -0.16, "rev-vdW-DF2_prefactor_over_the_top_at_300_°C_per_s": "4.4e+11", "log10_rate_constant_per_s": {"rev-vdW-DF2": [-2.5, -0.1, 1.7], "r²SCAN+rVV10": [-4.3, -1.5, 0.4], "optB88-vdW": [-2.1, 0.3, 2.0], "RPBE": [-7.8, -4.4, -2.0], "range": [5.7, 4.7, 4.0], "range_without_RPBE": [2.2, 1.8, 1.6]}}}, "in_rev-vdW-DF2": {"apart": {"Ru(acac)2(CO)2*": "Ru to 4 Ru; C to 1 Ru (×6); H to 1 Ru (×2); O to 1 Ru (×4); C to 2 Ru", "O*": "O to 3 Ru", "Ru(CH3C(O)CHC(CH2)O)(acac)(CO)2*": "Ru to 4 Ru; C to 1 Ru (×5); O to 1 Ru (×4); C to 2 Ru", "OH*": "O to 3 Ru"}, "along_the_path": {"before": {"eV_against_the_top_on_the_structures_mesh": -1.04, "parting_C2–H3_Å": 1.09, "forming_H3–O34_Å": 2.39, "bonded": "Ru to 4 Ru; O to 1 Ru (×3); C to 1 Ru (×6); O to 2 Ru; O to 3 Ru"}, "top": {"eV_against_the_top_on_the_structures_mesh": 0.0, "parting_C2–H3_Å": 1.51, "forming_H3–O34_Å": 1.18, "bonded": "Ru to 4 Ru; O to 1 Ru (×3); C to 1 Ru (×6); O to 2 Ru; O to 3 Ru"}, "after": {"eV_against_the_top_on_the_structures_mesh": -0.2, "parting_C2–H3_Å": 2.47, "forming_H3–O34_Å": 0.98, "bonded": "Ru to 4 Ru; O to 1 Ru (×3); C to 1 Ru (×6); O to 2 Ru; O to 3 Ru"}}, "at_the_top": {"bonds_to_the_slab_Å": {"Ru1–Ru(s)": [2.74, 2.8, 2.92, 3.09], "O7–Ru(s)": [2.06], "C8–Ru(s)": [2.17], "C10–Ru(s)": [2.26], "O15–Ru(s)": [2.1, 2.13], "C20–Ru(s)": [2.18], "O21–Ru(s)": [2.1], "C22–Ru(s)": [2.25], "C24–Ru(s)": [2.24], "O29–Ru(s)": [2.06], "C30–Ru(s)": [2.01], "O34–Ru(s)": [2.09, 2.13, 2.16]}, "own_bonds_Å": {"C2–C6": 1.4, "Ru1–O7": 2.15, "C6–O7": 1.33, "C6–C8": 1.47, "C8–C10": 1.5, "C10–C11": 1.53, "C10–O15": 1.4, "C16–C20": 1.51, "Ru1–O21": 2.05, "C20–O21": 1.4, "C20–C22": 1.44, "C22–C24": 1.47, "C24–C25": 1.51, "Ru1–O29": 2.16, "C24–O29": 1.39, "Ru1–C30": 2.13, "C30–O31": 1.18, "Ru1–C32": 1.88, "C32–O33": 1.16, "H3–O34": 1.18}, "bader_charge_e": -2.46, "bader_charges_e": {"Ru1": 0.94, "C2": -0.17, "C6": 0.62, "O7": -1.09, "C8": -0.14, "C10": 0.39, "C11": 0.01, "O15": -0.98, "C16": 0.02, "C20": 0.39, "O21": -0.99, "C22": -0.12, "C24": 0.4, "C25": 0.02, "O29": -1.0, "C30": 0.74, "O31": -1.1, "C32": 0.93, "O33": -1.1, "O34": -1.0}, "work_function_eV": {"clean": 5.2, "with_it": 4.67}, "d_band_centre_of_the_bonded_atoms_when_clean_eV": -1.38, "largest_move_of_a_slab_atom_Å": 0.13, "wavenumbers_cm-1": "1177i 41 55 57 83 98 109 116 127 135 139 153 170 175 189 194 206 217 227 242 253 259 267 278 282 287 297 323 346 350 379 390 394 402 414 421 423 460 468 475 496 510 517 535 535 557 559 627 635 644 655 778 784 818 840 854 874 932 933 960 978 979 984 988 999 1048 1053 1129 1159 1173 1188 1191 1239 1261 1294 1335 1340 1350 1365 1383 1396 1410 1413 1413 1419 1434 1477 1766 1963 2690 2892 2903 2921 2981 2982 2997 3018 3020 3024 3031 3051 3107", "structure_Å": "Ru1 0.00 0.00 2.06; C2 0.61 3.73 3.28; H3 1.28 4.66 2.29; H4 0.40 4.56 3.97; H5 1.31 2.97 3.64; C6 -0.43 3.32 2.44; O7 -0.53 2.08 1.99; C8 -1.31 4.34 1.84; H9 -0.98 5.32 2.20; C10 -2.81 4.38 1.78; C11 -3.47 5.09 2.95; H12 -4.56 5.12 2.84; H13 -3.10 6.12 3.06; H14 -3.23 4.55 3.88; O15 -3.47 3.18 1.48; C16 1.59 -3.86 2.73; H17 0.87 -4.54 2.19; H18 1.15 -3.72 3.73; H19 2.56 -4.38 2.81; C20 1.72 -2.53 2.03; O21 0.44 -1.99 1.84; C22 2.95 -1.80 2.15; H23 3.75 -2.35 2.65; C24 3.21 -0.36 2.03; C25 4.11 0.26 3.07; H26 5.06 -0.29 3.17; H27 4.33 1.31 2.81; H28 3.60 0.25 4.05; O29 2.09 0.43 1.75; C30 -2.11 -0.28 2.13; O31 -2.91 -0.30 3.00; C32 -0.09 -0.15 3.93; O33 -0.20 -0.20 5.08; O34 1.66 5.31 1.39; Ru(s) 0.04 -2.08 -0.22; Ru(s) 1.78 0.06 -0.26; Ru(s) -0.25 1.76 -0.03; Ru(s) -1.99 -0.40 0.12; Ru(s) -1.09 4.21 -0.31; Ru(s) -3.13 5.85 0.09; Ru(s) -2.87 2.11 -0.26; Ru(s) -4.92 3.76 0.08; Ru(s) 2.64 -2.56 0.06; Ru(s) 4.36 -0.42 0.10; Ru(s) 0.68 6.24 -0.25; Ru(s) 1.55 3.79 -0.04; Ru(s) 3.26 5.85 0.04"}}, "notes": ["Whatever has over nine atoms other than H is in a wider cell than the rest. Each energy is taken against its own cell's clean slab."], "run_times": ["a search for a fragment's poses with the learned potential PET-MAD (129 atoms): 2,880 s on 16 vCPUs (AMD EPYC).", "a search for a step's saddles with the learned potential PET-MAD, 2 runs (130 atoms): 1,517 to 2,742 s each on 16 vCPUs (AMD EPYC).", "rev-vdW-DF2 search for a saddle and its ends in our DFT code, with the learned potential PET-MAD choosing the steps, 2 runs (130 atoms): 2,237 to 6,131 s each on 16 vCPUs (AMD EPYC, Intel Xeon).", "rev-vdW-DF2 relaxation of a slab in our DFT code (96 atoms): 107 s on 16 vCPUs (Intel Xeon).", "rev-vdW-DF2 single point on a slab in our DFT code, with a search for lower electronic states, 3 runs (96 to 130 atoms): 41 to 639 s each on 16 vCPUs (AMD EPYC).", "r²SCAN+rVV10 single point on a slab in our DFT code, with a search for lower electronic states, 2 runs (96 to 130 atoms): 284 to 346 s each on 16 vCPUs (AMD EPYC).", "optB88-vdW single point on a slab in our DFT code, with a search for lower electronic states, 2 runs (96 to 130 atoms): 58 to 329 s each on 16 vCPUs (AMD EPYC, Intel Xeon).", "RPBE single point on a slab in our DFT code, with a search for lower electronic states, 2 runs (96 to 130 atoms): 48 to 102 s each on 16 vCPUs (AMD EPYC).", "searches for saddles and their ends with a learned potential, and not DFT (130 atoms): 35 s on one shared H100.", "rev-vdW-DF2 force constants of an adsorbate by finite differences in our DFT code, 6 runs (130 atoms): 1,294 to 4,030 s each on 16 vCPUs (AMD EPYC, Intel Xeon)."]}